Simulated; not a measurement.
{"formula": "Ca3Zn3Al", "space_group": "Cmcm", "property": "surface energy and work function", "of": {"face": "(0 0 1)", "terminations": ["CaZn, with Ca at 2.02 Å beneath it as cut", "Ca, with Zn at 0.22 Å beneath it as cut"]}, "method": {"name": "r²SCAN on a slab", "program": "dft", "known_error": "In our r²SCAN tests, work functions were 0.2 eV too low on average and up to 0.7 (37 faces of 16 crystals), and five elements' mean surface energies within 21% of measurement; compounds' are untested."}, "notes": ["The surface stress is rough: in our test on one face of a metal, it went from 0.8 to 1.9 N/m with the mesh and the thickness.", "The cut breaks 16.7 Ca–Zn (3.14 to 3.25 Å), 12.5 Ca–Ca (3.74 to 3.76 Å), 4.2 Ca–Al (3.48 Å) and 4.2 Zn–Zn (2.60 Å) bonds per nm², for the two new faces together.", "The slab's two sides differ, so its energy and stress are their means, and any pair of numbers is in the order of the terminations.", "The slab is bare and stoichiometric. A learned potential (PET-OMat) chose its cut and starting positions, from which r²SCAN relaxed it, with its middle held. A reconstruction may have been missed, and no other thickness was tried."], "caution": "The crystal's structure or ground state is in some doubt; see the notes after the results.", "structure": {"cell": {"a": 4.396, "b": 10.877, "c": 13.914}, "sites": [["Ca", "4c", 0, 0.0128, 0.25], ["Ca", "8f", 0, 0.2766, 0.6048], ["Zn", "4c", 0, 0.314, 0.25], ["Zn", "8f", 0, 0.4359, 0.089], ["Al", "4a", 0, 0, 0]], "relaxed_in": "r²SCAN", "starting_structure": "a guess, made by putting other elements into another crystal's structure, and relaxing or resizing it with learned potentials", "slab": {"atoms": 14, "thickness_A": 13.9, "surface_cell": {"a": 4.4, "b": 5.87, "gamma": 68.0}}}, "values": {"mean_surface_energy_J_per_m2": 0.76, "work_function_eV": [3.11, 2.59], "mean_tensile_surface_stress_averaged_over_directions_N_per_m": 0.5, "outer_atoms_move_out_from_slab_middle_A": [{"Ca": -0.04, "Zn": -0.17}, {"Ca": 0.01}]}, "ground_state": {"method": "r²SCAN", "program": "dft", "energy_above_hull_meV_per_atom": 2, "magnetic_order": "none"}, "notes_on_the_results": {"notes": ["The remaining notes are on the crystal's structure and ground state.", "Learned potentials relaxed some other structures of this formula and put them higher, and DFT didn't calculate them, so one may still be lower."]}, "run_times": {"this_property": ["The learned potential PET-OMat, first guess at the structure, which DFT may not use (14 atoms): 11 s on 4 vCPUs (AMD EPYC).", "The learned potential PET-OMat, screening and relaxations of candidate slabs, 3 runs (at most 112 atoms): from 30 s (1 face) to 4.4 min (14 faces) on 16 vCPUs (Intel Xeon), summing to 5.4 min.", "r²SCAN relaxation in a fixed cell, 3 runs (cell with vacuum): from 20 s (14 atoms, 81 k-points, 4 steps) to 91 s (70 atoms, 12 k-points, 6 steps) on 16 vCPUs (AMD EPYC), summing to 2.5 min.", "r²SCAN single point, 6 runs: from 21 s (14 atoms, 845 k-points) to 46 s (70 atoms, 20 k-points, cell with vacuum) on 16 vCPUs, summing to 3.2 min.", "Together these used 3.0 vCPU-hours.", "These runs were for 3 cuts of its faces together."]}}